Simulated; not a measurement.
{"formula": "Y3CuN", "space_group": "Cmcm", "property": "relaxed structure and formation energy", "method": {"name": "r²SCAN", "program": "dft", "known_error": "On compounds other than oxides and halides in our tests, it missed measured formation enthalpies by 0.06 eV per atom and volumes by 1.6% on average. Its competing phases and elements may have used any of our builds. Put on one zero, their energies agreed within 0.13 meV per atom in nine of ten, but about one magnetic run in fifty ended in another state."}, "notes": ["A learned potential took the relaxation's first steps, and DFT finished it. No distortion of lower symmetry was looked for, except any that an order of spins or orbitals brings, so the crystal may be unstable against one.", "The hull is built from a list of measured and predicted phases of these elements, in the same method. Most of those were relaxed by a learned potential and then loosely by DFT, which in a few left the potential's cell as it was.", "In our tests the cohesive energies of 22 transition metals missed by 0.4 eV per atom on average, and a compound carries its elements' errors in proportion.", "The states at the Fermi level are averaged over about 0.1 eV.", "A label such as Y1 counts that element's sites, in the structure's order.", "The formation energy is relative to hcp Y (ferromagnetic in r²SCAN, unlike the real metal; the moments lower that metal by about 40 meV per Y atom), fcc Cu and N₂ molecules.", "Our list of phases has no other structure of this formula, so none was compared.", "r²SCAN can give a metal moments that are too large, or that the real one lacks, and can choose the wrong order."], "caution": "Some of these results are doubtful; see the notes after them.", "values": {"formation_energy_eV_per_atom": -0.817, "energy_above_hull_meV_per_atom": 64, "cohesive_energy_eV_per_atom": 5.03, "band_gap_eV": 0.0, "states_at_fermi_level_per_eV_per_atom": 0.48, "unenhanced_sommerfeld_coefficient_mJ_per_K2_per_mol_of_atoms": 1.14, "density_g_per_cm3": 5.5, "volume_Å3_per_atom": 20.8, "magnetic_order": "ferromagnetic", "kind_of_order_is_decided_in_this_method": false, "net_moment_μB_per_formula_unit": 1.24, "dimensions_of_bonding": 3, "is_polar": false, "nearest_neighbours_Å": {"Y–N": 2.43, "Y–Cu": 2.89}, "neighbours": {"Y1": "2 N at 2.50 Å (142° apart), 2 Cu at 2.89 Å and 10 Y (4 at 3.45, 4 at 3.52 and 2 at 3.54 Å)", "Y2": "2 N at 2.43 Å (94° apart), 3 Cu (2 at 2.95 and 1 at 3.33 Å) and 8 Y at 3.32 to 3.57 Å", "Cu": "8 Y (2 at 2.89, 4 at 2.95 and 2 at 3.33 Å)", "N": "6 Y (4 at 2.43 and 2 at 2.50 Å) [NY₆ octahedron, angles 86 to 94°]"}, "shortest_distances_of_other_pairs_Å": {"Cu–Cu": 3.54}, "lowest_mixture_of_other_formulas": [{"formula": "YCu", "space_group": "Pnma", "share_of_atoms": 0.4, "formation_energy_eV_per_atom": -0.242, "structure_is_from": "the Materials Project"}, {"formula": "YN", "space_group": "Fm-3m", "share_of_atoms": 0.4, "formation_energy_eV_per_atom": -1.959, "structure_is_from": "the Materials Project"}, {"formula": "Y", "share_of_atoms": 0.2}], "energy_above_that_mixture_meV_per_atom": 64}, "structure": {"cell": {"a": 3.539, "b": 12.397, "c": 9.483}, "sites": [["Y", "4c", 0, 0.0652, 0.25], ["Y", "8f", 0, 0.3748, 0.0617], ["Cu", "4c", 0, 0.7498, 0.25], ["N", "4a", 0, 0, 0]], "relaxed_in": "r²SCAN", "before_relaxation": {"source": "a calculated one from the Alexandria database", "space_group": "Cmcm", "cell": {"a": 3.58, "b": 12.476, "c": 9.361}, "sites": [["Y", "4c", 0, 0.0603, 0.25], ["Y", "8f", 0, 0.3743, 0.0599], ["Cu", "4c", 0, 0.7497, 0.25], ["N", "4a", 0, 0, 0]]}}, "notes_on_the_results": {"notes": ["The magnetic order is undecided, since a rougher run with opposed spins, which are slight within the atomic spheres, ended near or below parallel spins and wasn't followed up."]}, "run_times": {"relaxation_and_ground_state": ["The learned potential PET-MAD, first guess at the structure, which DFT may not use (10 atoms): 11 s on 4 vCPUs (Intel Xeon).", "r²SCAN single point, 7 runs (10 atoms): from 11 s (81 k-points, spin-polarised) to 40 s (160 k-points, spin-polarised, light settings) on 4 vCPUs (AMD EPYC), summing to 2.4 min.", "r²SCAN single point, 12 runs (spin-polarised): from 20 s (20 atoms, 80 k-points, light settings) to 70 s (40 atoms, 48 k-points, light settings) on 16 vCPUs (AMD EPYC), summing to 7.9 min.", "r²SCAN relaxation, 3 runs: from 17 s (10 atoms, 180 k-points, 7 steps) to 58 s (20 atoms, 96 k-points, spin-polarised, 5 steps) on 16 vCPUs (AMD EPYC), summing to 98 s.", "r²SCAN single point with band energies (10 atoms, 432 k-points, bands at 209 k-points, spin-polarised): 51 s on 16 vCPUs (AMD EPYC).", "Together these used 2.9 vCPU-hours."]}}